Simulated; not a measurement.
{"formula": "YZrGa6", "space_group": "P4/mmm", "property": "relaxed structure and formation energy", "method": {"name": "r²SCAN", "program": "dft", "known_error": "On alloys and other crystals with few anions or none in our tests, it missed measured formation enthalpies by 0.05 eV per atom and volumes by 1.5% on average. Its competing phases and elements may have used any of our builds. Put on one zero, their energies agreed within 0.13 meV per atom in nine of ten, but about one magnetic run in fifty ended in another state."}, "notes": ["A learned potential took the relaxation's first steps, and DFT finished it. No distortion of lower symmetry was looked for, except any that an order of spins or orbitals brings, so the crystal may be unstable against one.", "The hull is built from a list of measured and predicted phases of these elements, in the same method. Most of those were relaxed by a learned potential and then loosely by DFT, which in a few left the potential's cell as it was.", "In our tests the cohesive energies of 22 transition metals missed by 0.4 eV per atom on average, and a compound carries its elements' errors in proportion.", "The states at the Fermi level are averaged over about 0.1 eV.", "A label such as Ga1 counts that element's sites, in the structure's order.", "The formation energy is relative to hcp Y (ferromagnetic in r²SCAN, unlike the real metal; the moments lower that metal by about 40 meV per Y atom), ω-Zr (lower in r²SCAN than its usual form) and α-Ga.", "Our list of phases has no other structure of this formula, so none was compared."], "structure": {"cell": {"a": 4.162, "c": 8.338}, "sites": [["Y", "1a", 0, 0, 0], ["Zr", "1b", 0, 0, 0.5], ["Ga", "1c", 0.5, 0.5, 0], ["Ga", "1d", 0.5, 0.5, 0.5], ["Ga", "4i", 0, 0.5, 0.2568]], "relaxed_in": "r²SCAN", "before_relaxation": {"source": "a calculated one from the Alexandria database", "space_group": "P4/mmm", "cell": {"a": 4.204, "c": 8.431}, "sites": [["Y", "1a", 0, 0, 0], ["Zr", "1b", 0, 0, 0.5], ["Ga", "1c", 0.5, 0.5, 0], ["Ga", "1d", 0.5, 0.5, 0.5], ["Ga", "4i", 0, 0.5, 0.2572]]}}, "values": {"formation_energy_eV_per_atom": -0.513, "energy_above_hull_meV_per_atom": 41, "cohesive_energy_eV_per_atom": 3.87, "band_gap_eV": 0.0, "states_at_fermi_level_per_eV_per_atom": 0.27, "unenhanced_sommerfeld_coefficient_mJ_per_K2_per_mol_of_atoms": 0.65, "density_g_per_cm3": 6.88, "volume_Å3_per_atom": 18.05, "magnetic_order": "none", "dimensions_of_bonding": 3, "is_polar": false, "nearest_neighbours_Å": {"Ga–Ga": 2.91, "Zr–Ga": 2.91, "Y–Ga": 2.94}, "neighbours": {"Y": "12 Ga (4 at 2.94 and 8 at 2.99 Å) [cuboctahedron]", "Zr": "12 Ga (8 at 2.91 and 4 at 2.94 Å) [cuboctahedron]", "Ga1": "4 Y at 2.94 Å and 8 Ga at 2.99 Å [cuboctahedron]", "Ga2": "8 Ga at 2.91 Å and 4 Zr at 2.94 Å [cuboctahedron]", "Ga3": "2 Zr at 2.91 Å, 8 Ga (2 at 2.91, 4 at 2.94 and 2 at 2.99 Å) and 2 Y at 2.99 Å [cuboctahedron]"}, "lowest_mixture_of_other_formulas": [{"formula": "ZrGa3", "space_group": "I4/mmm", "share_of_atoms": 0.5, "formation_energy_eV_per_atom": -0.521, "structure_is_from": "the Materials Project"}, {"formula": "Y3Ga8", "space_group": "C2/m", "share_of_atoms": 0.412, "formation_energy_eV_per_atom": -0.64, "structure_is_by_analogy": true}, {"formula": "YGa6", "space_group": "P4/nbm", "share_of_atoms": 0.087, "formation_energy_eV_per_atom": -0.345, "structure_is_from": "the Materials Project"}], "energy_above_that_mixture_meV_per_atom": 41}, "notes_on_the_results": {"notes": ["The relaxed crystal is itself among the listed phases, one from Alexandria.", "No lower state came from starting with parallel or opposed spins."]}, "run_times": {"relaxation_and_ground_state": ["The learned potential PET-MAD, first guess at the structure, which DFT may not use (8 atoms): 11 s on 4 vCPUs (AMD EPYC).", "r²SCAN single point, 10 runs: from 6 s (8 atoms, 294 k-points, light settings) to 24 s (16 atoms, 108 k-points, spin-polarised, light settings) on 4 vCPUs (AMD EPYC), summing to 2.4 min.", "r²SCAN single point (16 atoms, 144 k-points, spin-polarised, light settings): 16 s on 16 vCPUs (Intel Xeon).", "r²SCAN relaxation (8 atoms, 294 k-points, 5 steps): 17 s on 4 vCPUs (AMD EPYC).", "r²SCAN relaxation (8 atoms, 576 k-points, 4 steps): 9 s on 16 vCPUs (AMD EPYC).", "r²SCAN single point with band energies (8 atoms, 294 k-points, bands at 160 k-points): 17 s on 4 vCPUs (AMD EPYC).", "Together these used 19 vCPU-minutes."]}}